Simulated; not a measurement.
{"formula": "TaMoIr6", "space_group": "P4/mmm", "property": "Bader charges", "method": {"name": "r²SCAN, with Bader's analysis of the density", "program": "our DFT code", "known_error": "In our tests on over 100 crystals, our DFT code's and VASP's mean charges of an element differed by 0.01 e in the median, and by about 0.3 e at most, in perchlorates, where our DFT code's match a calculation with all the electrons."}, "notes": ["A Bader charge is not an oxidation state: in a salt it's usually smaller, and in an alloy it also counts how the atoms share the space.", "Our own script averages the atoms' charges, and gives any maximum of the density on a bond between two like atoms of a non-metal or metalloid to those atoms.", "Electrons between the atoms, as in an electride, count as an atom's unless the density has a maximum there.", "The values leave out spin–orbit coupling."], "structure": {"cell": {"a": 5.492, "c": 3.879}, "sites": [["Ta", "1a", 0, 0, 0], ["Mo", "1c", 0.5, 0.5, 0], ["Ir", "2f", 0, 0.5, 0], ["Ir", "4k", 0.2539, 0.2539, 0.5]], "relaxed_in": "r²SCAN", "starting_structure": "a calculated one from the Alexandria database"}, "values": {"mean_charges_e": {"Ta": 1.78, "Mo": 1.24, "Ir": -0.5}, "mean_basin_volumes_Å3": {"Ta": 11.2, "Mo": 11.6, "Ir": 15.7}}, "ground_state": {"method": "r²SCAN", "program": "our DFT code", "energy_above_hull_meV_per_atom": 40, "magnetic_order": "none"}, "run_times": {"this_property": ["Our DFT code, r²SCAN single point with Bader charges (8 atoms, 784 k-points): 44 s on 4 vCPUs (Intel Xeon)."]}}